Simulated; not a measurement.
{"formula": "Ni3AuN", "space_group": "Cmmm", "property": "optical response and colour of a metal", "method": {"name": "r²SCAN", "program": "dft", "known_error": "In our tests on 21 metals, its reflectance near 633 nm missed the measured one by 4 percentage points in the median, but by 19 to 28 in copper, TiN and AuAl₂, and in an earlier test by 38 in VN."}, "notes": ["The spectrum is that of independent particles, without local fields or spin–orbit coupling. The free electrons' damping isn't calculated, but taken as 0.1 eV. The transitions between bands are smeared by 0.1 eV, and their lifetimes, which would smooth peaks and dips, are left out.", "A reflectance is a flat surface's at normal incidence, and the colour is that of its mirror reflection in daylight. They and ε are means over polarisations. The film is free-standing and has that mean ε, and the sunlight is AM1.5G. The sphere is far smaller than the wavelength, and a value for a range is a mean over photon energy.", "r²SCAN puts the filled d bands of Au too high, so any transitions from them begin too low, in a true metal by some tenths of an eV.", "The lowest plasmon is taken as the first energy at which ε₁ rises through zero with an ε₂ under 2, or under 5 if that zero is sharp."], "values": {"unscreened_plasma_energy_of_free_electrons_eV": 2.86, "least_unscreened_plasma_energy_over_polarisations_eV": 2.36, "polarisation_of_plasmon_and_onset": "along c", "lowest_plasmon_eV": null, "interband_onset_eV": null, "reflectance_percent": {"450 nm": 43, "550 nm": 43, "633 nm": 47, "650 nm": 48}, "permittivity_at_633_nm": {"ε1": 0.11, "ε2": 14}, "interband_ε2": {"0.5 eV": 68, "0.75 eV": 48, "1 eV": 43, "1.25 eV": 32, "1.5 eV": 19, "2 eV": 14, "3 eV": 12, "5 eV": 8.9}, "colour_CIELAB": {"L*": 72, "a*": 3, "b*": 2, "C*": 4}, "sunlight_absorbed_by_an_opaque_piece_percent": 44, "daylight_through_a_10_nm_film_percent": 35, "width_of_hyperbolic_range_eV": 0.0, "absorption_of_a_small_sphere_in_water_um2_per_um3": {"400 to 700 nm": 18, "700 to 1350 nm": 6.2}, "mean_interband_ε2_from_800_to_2500_nm": 40}, "structure": {"cell": {"a": 5.395, "b": 11.012, "c": 3.737}, "sites": [["Ni", "4e", 0.25, 0.25, 0], ["Ni", "4g", 0.2334, 0, 0], ["Ni", "4j", 0, 0.1262, 0.5], ["Au", "4j", 0, 0.3738, 0.5], ["N", "4i", 0, 0.1304, 0]], "relaxed_in": "r²SCAN", "starting_structure": "a calculated one from the Alexandria database"}, "ground_state": {"method": "r²SCAN", "program": "dft", "energy_above_hull_meV_per_atom": 46, "magnetic_order": "none"}, "notes_on_the_results": {"notes": ["The free electrons' plasma energy is 2.86 eV (2.4 along a, 2.4 along b and 3.6 along c). The plasmon is given for light polarised along c, where the crystal conducts best. That polarisation's ε₁ first rises through zero at 1.99 eV, but with an ε₂ of 11 that is too damped to count as a plasmon. That polarisation has no plasmon up to 24 eV.", "For light polarised along c, the ε₂ of the transitions between bands is already over 1 at 0.3 eV, the lowest energy that is looked at, so no onset is given.", "At 633 nm, by axis, ε is 0.52 + 15i along a, 0.32 + 15i along b and −0.52 + 11i along c. Depending on the polarisation, it reflects 49% along a, 48% along b and 44% along c, a contrast of 4 points by the unrounded values.", "The absorption of a small sphere of it in water has no strong, clear peak between 0.5 and 5 eV, but rises to 56 μm² per μm³ by 5 eV. The sphere's plasmon needs ε₁ near −3.5 and a small ε₂.", "From 3.83 eV to 4.80 eV, ε₁ is negative for one polarisation and positive for another, and that is the widest of several such stretches. But to count as hyperbolic it has to be larger in size than ε₂ in both, and no such range is 0.05 eV wide. Within that stretch it comes nearest at 4.06 eV, where ε is −1.4 + 11i along a, 1.7 + 13i along b and 0.40 + 9.3i along c.", "The remaining notes are on the crystal's structure and ground state.", "The crystal lies 46 meV per atom above another structure of this formula, one built by analogy with a form of Ni₃CuN, in space group Pm-3m."]}, "run_times": {"this_property": ["r²SCAN single point with independent-particle optics (10 atoms, 540 k-points, 270-point k-mesh for the optics, 147 bands, k·p interpolation between the k-points): 89 s on 4 vCPUs (Intel Xeon)."]}}